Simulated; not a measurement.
{"formula": "Sr3Ni4Si4", "space_group": "Immm", "property": "optical response and colour of a metal", "method": {"name": "r²SCAN", "program": "dft", "known_error": "In our tests on 21 metals, its reflectance near 633 nm missed the measured one by 4 percentage points in the median, but by 19 to 28 in copper, TiN and AuAl₂, and in an earlier test by 38 in VN."}, "notes": ["The spectrum is that of independent particles, without local fields or spin–orbit coupling. The free electrons' damping isn't calculated, but taken as 0.1 eV. The transitions between bands are smeared by 0.1 eV, and their lifetimes, which would smooth peaks and dips, are left out.", "A reflectance is a flat surface's at normal incidence, and the colour is that of its mirror reflection in daylight. They and ε are means over polarisations. The film is free-standing and has that mean ε, and the sunlight is AM1.5G. The sphere is far smaller than the wavelength, and a value for a range is a mean over photon energy.", "The lowest plasmon is taken as the first energy at which ε₁ rises through zero with an ε₂ under 2, or under 5 if that zero is sharp. The strongest peak of energy loss can lie far higher. Over 8 eV ε₁ often grazes zero, so the plasmon can be many eV wide, and another zero could have counted. Its energy hasn't been tested against measurement."], "values": {"unscreened_plasma_energy_of_free_electrons_eV": 3.45, "least_unscreened_plasma_energy_over_polarisations_eV": 2.14, "polarisation_of_plasmon_and_onset": "along a", "lowest_plasmon_eV": 13.8, "interband_onset_eV": null, "reflectance_percent": {"450 nm": 45, "550 nm": 53, "633 nm": 57, "650 nm": 57}, "permittivity_at_633_nm": {"ε1": -3.7, "ε2": 11}, "interband_ε2": {"0.5 eV": 73, "0.75 eV": 38, "1 eV": 36, "1.25 eV": 19, "1.5 eV": 14, "2 eV": 11, "3 eV": 6.7, "5 eV": 6.5}, "plasmonic_quality_−ε1/ε2_at_633_nm": 0.34, "colour_CIELAB": {"L*": 78, "a*": 1, "b*": 7, "C*": 7}, "sunlight_absorbed_by_an_opaque_piece_percent": 42, "daylight_through_a_10_nm_film_percent": 40, "width_of_hyperbolic_range_eV": 0.0, "absorption_of_a_small_sphere_in_water_um2_per_um3": {"400 to 700 nm": 29, "700 to 1350 nm": 6.8}, "mean_interband_ε2_from_800_to_2500_nm": 32}, "structure": {"cell": {"a": 4.074, "b": 4.354, "c": 23.355}, "sites": [["Sr", "2a", 0, 0, 0], ["Sr", "4j", 0.5, 0, 0.1484], ["Ni", "4i", 0, 0, 0.2483], ["Ni", "4j", 0.5, 0, 0.398], ["Si", "4i", 0, 0, 0.4486], ["Si", "4j", 0.5, 0, 0.2956]], "relaxed_in": "r²SCAN", "starting_structure": "a calculated one from the Alexandria database"}, "ground_state": {"method": "r²SCAN", "program": "dft", "energy_above_hull_meV_per_atom": 94, "magnetic_order": "none"}, "notes_on_the_results": {"notes": ["The free electrons' plasma energy is 3.45 eV (4.4 along a, 3.4 along b and 2.1 along c). The plasmon is given for light polarised along a, where the crystal conducts best. That polarisation's ε₁ first rises through zero at 3.40 eV, but with an ε₂ of 5.7 that is too damped to count as a plasmon. The lowest zero that is sharp, or has little loss, is the plasmon at 13.80 eV.", "For light polarised along a, the ε₂ of the transitions between bands is already over 1 at 0.3 eV, the lowest energy that is looked at, so no onset is given. A clear window, in which it stays under 1 just above the plasmon, is looked for only where the plasmon lies under 5 eV.", "At 633 nm, by axis, ε is −5.9 + 11i along a, 5.9 + 13i along b and −11 + 9.3i along c. Depending on the polarisation, it reflects 58% along a, 41% along b and 71% along c, a contrast of 31 points by the unrounded values.", "The absorption of a small sphere of it in water has no strong, clear peak between 0.5 and 5 eV, but rises to 65 μm² per μm³ by 5 eV. The sphere's plasmon needs ε₁ near −3.5 and a small ε₂.", "From 1.17 eV to 2.68 eV, ε₁ is negative for one polarisation and positive for another, and that is the widest of several such stretches. But to count as hyperbolic it has to be larger in size than ε₂ in both, and no such range is 0.05 eV wide. Within that stretch it comes nearest at 1.66 eV, where ε is −9.4 + 15i along a, 6.6 + 10i along b and −16 + 15i along c."]}, "run_times": {"this_property": ["r²SCAN single point with independent-particle optics (11 atoms, 288 k-points, 158 bands, k·p interpolation between the k-points): 2.9 min on 4 vCPUs (AMD EPYC)."]}}